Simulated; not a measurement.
{"formula": "C14H19NO", "space_group": "Pc", "property": "band gap under pressure", "method": {"name": "r²SCAN+rVV10, from cells of slightly less and more volume with the shape and atoms relaxed, at 0 K", "program": "dft", "known_error": "In our tests of r²SCAN on nine mostly stiff crystals without moments, the gap's dE/d ln V was on average 1.0 eV from the measured one and its dE/dP 7 meV per GPa, though a soft crystal's error per GPa can be many times that."}, "notes": ["Its molecules, chains or layers are only weakly bound to one another, so the modulus, and any slope per GPa, is rough.", "The remaining notes are on the crystal's structure and ground state.", "In a crystal of molecules, the gap in r²SCAN+rVV10 was typically 35 to 45% narrower than by G₀W₀ in our tests."], "caution": "Some of these results are doubtful; see the notes after them.", "values": {"gap_slope_with_pressure_meV_per_GPa": -105, "gap_slope_with_log_volume_eV": 1.31, "least_direct_gap_slope_with_log_volume_eV": 0.65, "hydrostatic_bulk_modulus_GPa": 12.4}, "structure": {"cell": {"a": 5.013, "b": 8.875, "c": 13.496, "beta": 106.95}, "sites": [["C", "2a", 0, 0.0201, 0], ["C", "2a", 0.0874, 0.0906, 0.0906], ["C", "2a", 0.1697, 0.091, 0.4603], ["C", "2a", 0.194, 0.4546, 0.786], ["C", "2a", 0.1956, 0.3472, 0.8611], ["C", "2a", 0.248, 0.2292, 0.5318], ["C", "2a", 0.3711, 0.0712, 0.1669], ["C", "2a", 0.4209, 0.4494, 0.2974], ["C", "2a", 0.4238, 0.6651, 0.716], ["C", "2a", 0.4189, 0.0896, 0.7089], ["C", "2a", 0.4246, 0.3354, 0.9485], ["C", "2a", 0.4808, 0.7983, 0.1323], ["C", "2a", 0.6491, 0.4611, 0.3857], ["C", "2a", 0.6507, 0.432, 0.961], ["H", "2a", 0.0187, 0.2725, 0.8519], ["H", "2a", 0.0156, 0.4629, 0.7173], ["H", "2a", 0.0599, 0.2702, 0.549], ["H", "2a", 0.1501, 0.1562, 0.3185], ["H", "2a", 0.2383, 0.1256, 0.7328], ["H", "2a", 0.2481, 0.3546, 0.1472], ["H", "2a", 0.3156, 0.3178, 0.488], ["H", "2a", 0.366, 0.0367, 0.4579], ["H", "2a", 0.425, 0.2506, 1.0062], ["H", "2a", 0.5317, 0.0926, 0.127], ["H", "2a", 0.5351, 0.3098, 0.6721], ["H", "2a", 0.5942, 0.157, 0.3047], ["H", "2a", 0.5989, 0.0882, 0.7784], ["H", "2a", 0.6146, 0.3481, 0.1918], ["H", "2a", 0.6677, 0.1633, 0.6129], ["H", "2a", 0.8266, 0.3873, 0.3939], ["H", "2a", 0.8314, 0.4224, 0.0285], ["H", "2a", 0.789, 0.0388, 0.9504], ["H", "2a", 0.9452, 0.1649, 0.1147], ["O", "2a", 0.0145, 0.1327, 0.358], ["N", "2a", 0.4056, 0.1797, 0.2522]], "relaxed_in": "r²SCAN+rVV10", "starting_structure": "a measured one from the Crystallography Open Database"}, "ground_state": {"method": "r²SCAN+rVV10", "program": "dft", "energy_above_hull_meV_per_atom": 147, "band_gap_eV": 4.22, "magnetic_order": "none"}, "notes_on_the_results": {"notes": ["With 2% less and more volume (steps of 0.02 in ln V), and the shape and atoms relaxed, the pressure changes by +0.27 and −0.22 GPa, which is a bulk modulus of 12.4 GPa. Each 1% of volume changes a by 0.44%, b by 0.45% and c by 0.06%, and the angles too.", "The r²SCAN+rVV10 gap changes by −27 meV when squeezed and by +25 meV when stretched, so dE/d ln V is 1.31 eV and dE/dP is −105.3 meV per GPa.", "The least direct gap changes by −14 meV when squeezed and by +12 meV when stretched, so its dE/d ln V is 0.65 eV and its dE/dP is −52.2 meV per GPa.", "A slope of under 1 eV in the volume is within the method's error, so even its sign is unsure."]}, "run_times": {"this_property": ["r²SCAN+rVV10 relaxation in a fixed cell, 9 runs (70 atoms, 72 k-points): from 48 s (1 step) to 3.3 min (11 steps) on 16 vCPUs (Intel Xeon), summing to 16 min.", "r²SCAN+rVV10 single point with band energies, 3 runs (70 atoms, bands at 35 k-points): from 26 s (20 k-points) to 47 s (16 k-points) on 16 vCPUs (Intel Xeon), summing to 1.8 min.", "Together these used 4.8 vCPU-hours."]}}